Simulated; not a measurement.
{"formula": "Sc2MnCo5B2", "space_group": "P4/mbm", "property": "relaxed structure and formation energy", "method": {"name": "r²SCAN", "program": "dft", "known_error": "On magnetic metals in our tests, it missed measured formation enthalpies by 0.08 eV per atom and volumes by 2% on average. Its competing phases and elements may have used any of our builds. Put on one zero, their energies agreed within 0.13 meV per atom in nine of ten, but about one magnetic run in fifty ended in another state."}, "notes": ["A learned potential took the relaxation's first steps, and DFT finished it. No distortion of lower symmetry was looked for, except any that an order of spins or orbitals brings, so the crystal may be unstable against one.", "The hull is built from a list of measured and predicted phases of these elements, in the same method. Most of those were relaxed by a learned potential and then loosely by DFT, which in a few left the potential's cell as it was.", "In our tests the cohesive energies of 22 transition metals missed by 0.4 eV per atom on average, and a compound carries its elements' errors in proportion.", "The states at the Fermi level are averaged over about 0.1 eV.", "A label such as Co1 counts that element's sites, in the structure's order.", "Our list of phases has no other structure of this formula, so none was compared.", "r²SCAN puts the magnetic metals Cr, Fe and Co too low in energy beside many of their compounds, so one that has been made can seem unstable, most of all where that element is among its competing phases. In our tests, the formation energies of CoSb, Co₂P, Zr₂Co, HfCo₂, FeGe, FeSi and Cr₃Si lay about 0.1 to 0.2 eV per atom above measured ones, but those of Pt's alloys with Cr or Fe (CrPt₃, FePt, FePt₃ and Fe₃Pt) lay about as far below.", "r²SCAN can give a metal moments that are too large, or that the real one lacks, and can choose the wrong order."], "caution": "Some of these results are doubtful; see the notes after them.", "values": {"formation_energy_eV_per_atom": -0.406, "energy_above_hull_meV_per_atom": 11, "cohesive_energy_eV_per_atom": 5.14, "band_gap_eV": 0.0, "states_at_fermi_level_per_eV_per_atom": 0.33, "unenhanced_sommerfeld_coefficient_mJ_per_K2_per_mol_of_atoms": 0.77, "density_g_per_cm3": 6.82, "volume_Å3_per_atom": 11.22, "magnetic_order": "antiferromagnetic", "kind_of_order_is_decided_in_this_method": false, "net_moment_μB_per_formula_unit": 0.0, "dimensions_of_bonding": 3, "is_polar": false, "nearest_neighbours_Å": {"Co–B": 2.06, "Mn–Co": 2.51, "Sc–B": 2.51}, "neighbours": {"Sc": "3 B (1 at 2.51 and 2 at 2.63 Å), 10 Co (2 at 2.63, 4 at 2.70 and 4 at 2.74 Å), 2 Sc at 2.94 Å and 2 Mn at 3.22 Å", "Mn": "8 Co at 2.51 Å, 2 Mn at 2.94 Å and 4 Sc at 3.22 Å", "Co1": "4 B at 2.09 Å, 4 Co at 2.49 Å and 4 Sc at 2.63 Å", "Co2": "2 B at 2.06 Å (91° apart), 2 Co at 2.49 and 2.58 Å, 2 Mn at 2.51 Å and 4 Sc (2 at 2.70 and 2 at 2.74 Å)", "B": "6 Co (4 at 2.06 and 2 at 2.09 Å) and 3 Sc (1 at 2.51 and 2 at 2.63 Å)"}, "lowest_mixture_of_other_formulas": [{"formula": "ScMnCo4", "space_group": "F-43m", "share_of_atoms": 0.6, "formation_energy_eV_per_atom": -0.236, "structure_is_by_analogy": true}, {"formula": "ScCo2B2", "space_group": "I4/mmm", "share_of_atoms": 0.25, "formation_energy_eV_per_atom": -0.562, "structure_is_by_analogy": true}, {"formula": "ScB2", "space_group": "P6/mmm", "share_of_atoms": 0.15, "formation_energy_eV_per_atom": -0.903, "structure_is_from": "the Materials Project"}], "energy_above_that_mixture_meV_per_atom": 11}, "structure": {"cell": {"a": 8.73, "c": 2.945}, "sites": [["Sc", "4g", 0.1761, 0.6761, 0], ["Mn", "2a", 0, 0, 0], ["Co", "2c", 0, 0.5, 0.5], ["Co", "8j", 0.0684, 0.2227, 0.5], ["B", "4g", 0.3796, 0.8796, 0]], "relaxed_in": "r²SCAN", "before_relaxation": {"source": "a guess, made by putting other elements into another crystal's structure, and relaxing or resizing it with learned potentials", "space_group": "P4/mbm", "cell": {"a": 8.734, "c": 2.942}, "sites": [["Sc", "4g", 0.1762, 0.6762, 0], ["Mn", "2a", 0, 0, 0], ["Co", "2c", 0, 0.5, 0.5], ["Co", "8j", 0.0687, 0.2223, 0.5], ["B", "4g", 0.3791, 0.8791, 0]]}}, "notes_on_the_results": {"notes": ["The formation energy is relative to hcp Sc (ferromagnetic in r²SCAN, unlike the real metal; the moments lower that metal by about 40 meV per Sc atom), antiferromagnetic δ-Mn (lower in r²SCAN than its usual form), ferromagnetic fcc Co (lower in r²SCAN than its usual form) and α-rhombohedral B.", "The relaxed crystal is itself among the listed phases, one built by analogy with a form of Sc₂FeCo₅B₂.", "The magnetic order is undecided, since the lowest states are too close to rank with confidence.", "In its magnetic order, a distortion strains the crystal by up to 0.2%, which is averaged out in the structure that is given."]}, "run_times": {"relaxation_and_ground_state": ["The learned potential PET-OMat, first guess at the structure, which DFT may not use (20 atoms): 9 s on 4 vCPUs (AMD EPYC).", "r²SCAN single point, 3 runs (20 atoms, spin-polarised): from 23 s (40 k-points) to 35 s (144 k-points, light settings) on 4 vCPUs (AMD EPYC), summing to 84 s.", "r²SCAN single point, 77 runs (spin-polarised): from 11 s (20 atoms, 144 k-points, light settings) to 1.9 min (40 atoms, 72 k-points, light settings) on 16 vCPUs, summing to 41 min.", "r²SCAN relaxation, 5 runs (20 atoms, spin-polarised): from 23 s to 36 s (both of those: 162 k-points, 5 steps) on 16 vCPUs, summing to 2.5 min.", "r²SCAN single point, 4 runs (spin-polarised, light settings): from 60 s (40 atoms, 72 k-points) to 4.7 min (20 atoms, 144 k-points) on 16 vCPUs (AMD EPYC), summing to 9.6 min.", "r²SCAN single point with band energies (20 atoms, 384 k-points, bands at 290 k-points, spin-polarised): 66 s on 16 vCPUs (AMD EPYC).", "Together these used 15 vCPU-hours."]}}